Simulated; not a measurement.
{"formula": "C22H14Br2N2", "space_group": "Pnc2", "property": "Bader charges", "method": {"name": "r²SCAN+rVV10, with Bader's analysis of the density", "program": "our DFT code", "known_error": "In our tests on over 100 crystals, our DFT code's and VASP's mean charges of an element differed by 0.01 e in the median, and by about 0.3 e at most, in perchlorates, where our DFT code's match a calculation with all the electrons."}, "notes": ["Sites are numbered by element in the order of the structure's list, and are given only where an element's atoms differ by 0.05 e or more.", "A Bader charge is not an oxidation state: in a salt it's usually smaller, and in an alloy it also counts how the atoms share the space.", "Our own script averages the atoms' charges, and gives any maximum of the density on a bond between two like atoms of a non-metal or metalloid to those atoms.", "The remaining notes are on the crystal's structure and ground state.", "In a crystal of molecules, the gap in r²SCAN+rVV10 was typically 35 to 45% narrower than by G₀W₀ in our tests."], "structure": {"cell": {"a": 7.677, "b": 11.118, "c": 10.311}, "sites": [["C", "4c", 0.0465, 0.1409, 0], ["C", "4c", 0.0423, 0.6387, 0.2694], ["C", "4c", 0.0602, 0.0522, 0.0967], ["C", "4c", 0.0908, 0.6387, 0.3999], ["C", "4c", 0.1717, 0.232, 0.9977], ["C", "4c", 0.168, 0.6326, 0.1729], ["C", "4c", 0.1976, 0.0636, 0.1841], ["C", "4c", 0.2678, 0.6365, 0.4321], ["C", "4c", 0.3163, 0.1574, 0.1733], ["C", "4c", 0.3436, 0.6284, 0.205], ["C", "4c", 0.393, 0.6319, 0.335], ["H", "4c", 0.0948, 0.1387, 0.744], ["H", "4c", 0.1279, 0.6296, 0.0722], ["H", "4c", 0.1623, 0.1979, 0.4246], ["H", "4c", 0.3073, 0.64, 0.5331], ["H", "4c", 0.4248, 0.1646, 0.2404], ["H", "4c", 0.4425, 0.6245, 0.1301], ["H", "4c", 0.4702, 0.13, 0.8609], ["N", "4c", 0.3035, 0.2406, 0.0809], ["Br", "4c", 0.2342, 0.553, 0.8154]], "relaxed_in": "r²SCAN+rVV10", "starting_structure": "a measured one from the Crystallography Open Database"}, "values": {"mean_charges_e": {"C": 0.08, "H": 0.07, "N": -1.28, "Br": -0.06}, "charges_of_unlike_sites_e": {"C1": 0.0, "C2": -0.04, "C3": 0.03, "C4": -0.02, "C5": 0.57, "C6": -0.04, "C7": -0.11, "C8": -0.05, "C9": 0.61, "C10": -0.04, "C11": -0.04}, "mean_basin_volumes_Å3": {"C": 10.3, "H": 6.7, "N": 17.0, "Br": 35.3}}, "ground_state": {"method": "r²SCAN+rVV10", "program": "our DFT code", "energy_above_hull_meV_per_atom": 289, "magnetic_order": "none"}, "notes_on_the_results": {"notes": ["The basins leave out 3% of the cell, where the density is under 0.001 electrons per bohr³."]}, "run_times": {"this_property": ["Our DFT code, r²SCAN+rVV10 single point with Bader charges (80 atoms, 54 k-points): 98 s on 16 vCPUs (Intel Xeon)."]}}